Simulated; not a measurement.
{"formula": "NiCr2GeO6", "space_group": "R3", "property": "band gap and magnetic moments under pressure", "method": {"name": "r²SCAN+U (U = 2.4 eV on Ni and 1 eV on Cr), from cells of slightly less and more volume with the shape and atoms relaxed, at 0 K", "program": "dft", "known_error": "In our tests of r²SCAN on nine mostly stiff crystals without moments, the gap's dE/d ln V was on average 1.0 eV from the measured one and its dE/dP 7 meV per GPa, though a soft crystal's error per GPa can be many times that, and those tests say nothing of a magnet's slopes."}, "notes": ["The remaining notes are on the crystal's structure and ground state.", "In our tests on oxides, the gap in r²SCAN with a U missed measured ones by 0.5 eV on average, and was about as often too wide as too narrow.", "r²SCAN+U can choose the wrong magnetic order, or give one to a crystal that really has none."], "values": {"gap_slope_with_pressure_meV_per_GPa": 14.0, "gap_slope_with_log_volume_eV": -3.17, "least_direct_gap_slope_with_log_volume_eV": -3.17, "log_moment_slope_with_log_volume": 0.23, "hydrostatic_bulk_modulus_GPa": 226}, "structure": {"cell": {"a": 4.976, "c": 13.542}, "sites": [["Ni", "3a", 0, 0, 0], ["Cr", "3a", 0, 0, 0.2026], ["Cr", "3a", 0, 0, 0.704], ["Ge", "3a", 0, 0, 0.505], ["O", "9b", 0.0104, 0.357, 0.7755], ["O", "9b", 0.045, 0.6753, 0.2689]], "relaxed_in": "r²SCAN+U (U = 2.4 eV on Ni and 1 eV on Cr)", "starting_structure": "a calculated one from the Alexandria database"}, "ground_state": {"method": "r²SCAN+U", "program": "dft", "energy_above_hull_meV_per_atom": 25, "band_gap_eV": 2.95, "magnetic_order": "ferrimagnetic"}, "notes_on_the_results": {"notes": ["With 2% less and more volume (steps of 0.02 in ln V), and the shape and atoms relaxed, in the same magnetic order, the pressure changes by +4.73 and −4.32 GPa, which is a bulk modulus of 226 GPa. Each 1% of volume changes a by 0.31% and c by 0.38%.", "The r²SCAN+U gap changes by +63 meV when squeezed and by −63 meV when stretched, so dE/d ln V is −3.17 eV and dE/dP is 14.0 meV per GPa.", "The gap stays direct, so the least direct gap has nearly the same slope.", "The integral of the spin density's size, which is 0.81 μB per atom, changes by −0.45% when squeezed and by +0.46% when stretched, so d ln m/d ln V is 0.23. The net moment doesn't change."]}, "run_times": {"this_property": ["r²SCAN+U relaxation in a fixed cell, 5 runs (10 atoms, 432 k-points, spin-polarised): from 15 s (2 steps) to 23 s (5 steps) on 16 vCPUs (AMD EPYC), summing to 95 s.", "r²SCAN+U single point with band energies, 3 runs (10 atoms, 432 k-points, spin-polarised): from 11 s to 12 s (both of those: bands at 42 k-points) on 16 vCPUs (AMD EPYC), summing to 34 s.", "Together these used 34 vCPU-minutes."]}}